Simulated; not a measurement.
{"film": "amorphous Ga–Zn oxide (Ga:Zn = 1:5)", "defect": "none", "method": "Plane-wave PAW DFT in VASP 6.6.1, with the potentials In_d, Ga_d_GW, Zn, O and H, at 450 eV, in a periodic amorphous cell of about 72 metal atoms, made self-consistent at the one k-point (¼, ¼, ¼). Each run begins with a rough one in PBEsol, which in a charged cell gives a BRMIX warning, as it starts from neutral atoms. Every run is a single point at a structure that r²SCAN relaxed in our DFT code, in a cell that a learned potential had quenched. The O K edge is the absorption of X-rays by one O's 1s electron, in the dipole approximation, as the mean of three polarisations. The cell is made self-consistent, without spin, with a whole 1s electron or half of one taken from that O and from the cell, in the meta-GGA r²SCAN or LAK. With that density held, the empty levels are found at four special k-points. A line's energy is its level, plus the cost in total energy of the whole hole in the same functional, plus one constant for each method, which puts crystalline ZnO's highest peak at 537.6 eV, the median of seven published spectra, which span 1.1 eV. Lines are Gaussians, 1 eV wide at half height, and there are no vibrations or excitations of a second electron. Everything is for 528 to 548 eV. The edge is where the cross-section first reaches 0.25 Mb, the mean energy is weighted by it, and a peak is a maximum that stands out by 3% of the highest. An initial-state shift is the depth of r²SCAN's 1s level with no hole, less the mean in the perfect cell. The O were drawn at random. In, Ga and Zn count as bonded to O within 2.65, 2.35 and 2.5 Å, and to H within 2.45, 2.2 and 2.25, and H to O within 1.3.", "film's_making": "The film is modelled by 7 cubic, periodic and stoichiometric cells of 150 atoms, with no surface and no hydrogen of their own. A learned potential cooled each from a melt, at 30 K/ps from 1,900 to 700 K, at no pressure. Most compositions were cooled more slowly, but those like this one then tend to crystallise. 1 more of this film's cells was dropped for beginning to crystallise. r²SCAN relaxed the cells to zero pressure, though a cube keeps a shear stress of about 1 GPa, and aged them: it put a vacancy (neutral, and +2) or a proton at each O, or a hydride beside each metal atom, relaxed, undid that and relaxed again, and kept any form that was over 0.04 eV lower with no O–O or metal–metal bond. A wider search can still find lower ones. A sputtered or ALD film isn't made so, and its structure may differ.", "known_errors": "At three sites in r²SCAN with a whole hole, a 3×3×3 mesh in place of the four k-points changed the cross-section by 1% on average, and moved the edge and peaks by at most 0.1 eV, though a faint peak can come or go. No larger cell was tried, and no second code has repeated a spectrum.", "lab_check": "Six measured peaks of crystalline β-Ga₂O₃, In₂O₃ and Mg(OH)₂ were compared with our nearest ones. On the scale that we had fixed beforehand, from the highest peaks of ZnO and MgO, r²SCAN's with a whole hole were 1.0 eV off on average, or 30% of the peaks' spacing, which misses our bar of 15%. That matched different peaks of MgO, so after seeing the spectra we set the scale here on ZnO alone. On it the miss is 0.5 eV (15%) with a whole hole in either functional, which is no fresh test. Half a hole does as well on the oxides, but gives no separate first peak in the hydroxide. The heights weren't checked, and we found no measured spectrum of a film like these or of a defect.", "series": "O K edges: perfect cells of amorphous Ga–Zn oxide (Ga:Zn = 1:5)", "cell": {"name": "cell 2", "atoms": "Ga12 Zn60 O78", "side_Å": 12.43, "film's_density_g/cm³": 5.27}, "atoms": [{"O": "atom 117", "neighbours_(and_how_many_O_each_metal_has)": "Zn at 1.95 Å (4 O), Zn at 1.97 Å (4 O), Zn at 1.97 Å (4 O), Zn at 2.00 Å (4 O)", "initial-state_shift_in_r²SCAN_eV": -0.26, "cross-section_in_Mb_at_every_0.5_eV_from_528_eV": {"r²SCAN, whole hole": "0.00 0.00 0.00 0.00 0.00 0.01 0.04 0.09 0.16 0.27 0.41 0.56 0.79 1.10 1.33 1.31 1.21 1.16 1.06 0.93 0.75 0.56 0.45 0.41 0.42 0.45 0.41 0.34 0.33 0.33 0.31 0.29 0.29 0.29 0.31 0.35 0.37 0.37 0.39 0.40 0.41"}, "peaks_in_eV_(and_Mb)": {"r²SCAN, whole hole": "535.2 (1.35), 540.5 (0.45)", "r²SCAN, half a hole": "536.7 (1.47), 540.1 (0.64)", "LAK, whole hole": "535.1 (1.30)"}, "edge_eV": {"r²SCAN, whole hole": 532.43, "r²SCAN, half a hole": 532.38, "LAK, whole hole": 532.33}, "mean_energy_eV": {"r²SCAN, whole hole": 538.43, "r²SCAN, half a hole": 538.72, "LAK, whole hole": 538.35}}, {"O": "atom 124", "neighbours_(and_how_many_O_each_metal_has)": "Zn at 1.92 Å (3 O), Zn at 1.95 Å (4 O), Zn at 2.01 Å (4 O), Zn at 2.20 Å (4 O)", "initial-state_shift_in_r²SCAN_eV": 0.47, "cross-section_in_Mb_at_every_0.5_eV_from_528_eV": {"r²SCAN, whole hole": "0.00 0.00 0.00 0.00 0.00 0.00 0.02 0.08 0.32 0.79 1.14 1.05 0.84 0.78 0.75 0.70 0.72 0.86 0.96 0.89 0.72 0.56 0.44 0.37 0.38 0.43 0.45 0.46 0.49 0.47 0.46 0.46 0.43 0.38 0.36 0.36 0.34 0.33 0.34 0.38 0.40"}, "peaks_in_eV_(and_Mb)": {"r²SCAN, whole hole": "533.1 (1.16), 537.0 (0.96), 542.0 (0.49)", "r²SCAN, half a hole": "533.1 (1.09), 537.0 (1.15), 542.9 (0.59)", "LAK, whole hole": "532.8 (1.09), 536.9 (0.93), 542.0 (0.46)"}, "edge_eV": {"r²SCAN, whole hole": 531.9, "r²SCAN, half a hole": 531.74, "LAK, whole hole": 531.69}, "mean_energy_eV": {"r²SCAN, whole hole": 538.43, "r²SCAN, half a hole": 538.61, "LAK, whole hole": 538.33}}, {"O": "atom 137", "neighbours_(and_how_many_O_each_metal_has)": "Ga at 1.85 Å (4 O), Zn at 1.88 Å (4 O), Zn at 1.91 Å (4 O)", "initial-state_shift_in_r²SCAN_eV": -0.21, "cross-section_in_Mb_at_every_0.5_eV_from_528_eV": {"r²SCAN, whole hole": "0.00 0.00 0.00 0.00 0.00 0.00 0.02 0.08 0.23 0.45 0.61 0.73 0.86 0.89 0.94 0.92 0.83 0.81 0.77 0.71 0.71 0.72 0.70 0.63 0.55 0.50 0.49 0.43 0.41 0.43 0.43 0.39 0.35 0.33 0.35 0.36 0.35 0.37 0.42 0.42 0.40"}, "peaks_in_eV_(and_Mb)": {"r²SCAN, whole hole": "535.2 (0.95), 542.7 (0.44)", "r²SCAN, half a hole": "536.3 (1.00), 538.9 (0.92), 546.8 (0.48)", "LAK, whole hole": "535.2 (0.93), 538.7 (0.69), 542.8 (0.42)"}, "edge_eV": {"r²SCAN, whole hole": 532.05, "r²SCAN, half a hole": 531.9, "LAK, whole hole": 531.87}, "mean_energy_eV": {"r²SCAN, whole hole": 538.76, "r²SCAN, half a hole": 539.06, "LAK, whole hole": 538.67}}, {"O": "atom 148", "neighbours_(and_how_many_O_each_metal_has)": "Zn at 1.93 Å (4 O), Zn at 1.97 Å (4 O), Zn at 2.02 Å (4 O), Zn at 2.05 Å (4 O)", "initial-state_shift_in_r²SCAN_eV": 0.58, "cross-section_in_Mb_at_every_0.5_eV_from_528_eV": {"r²SCAN, whole hole": "0.00 0.00 0.00 0.00 0.00 0.00 0.01 0.04 0.12 0.36 0.73 0.97 1.04 1.07 1.24 1.25 1.03 0.83 0.78 0.79 0.75 0.68 0.55 0.44 0.36 0.30 0.28 0.31 0.34 0.35 0.37 0.39 0.41 0.40 0.37 0.33 0.31 0.31 0.32 0.38 0.44"}, "peaks_in_eV_(and_Mb)": {"r²SCAN, whole hole": "535.2 (1.29), 544.1 (0.41)", "r²SCAN, half a hole": "535.3 (1.36), 543.6 (0.47)", "LAK, whole hole": "535.0 (1.26), 544.1 (0.40)"}, "edge_eV": {"r²SCAN, whole hole": 532.32, "r²SCAN, half a hole": 532.2, "LAK, whole hole": 532.22}, "mean_energy_eV": {"r²SCAN, whole hole": 538.31, "r²SCAN, half a hole": 538.54, "LAK, whole hole": 538.26}}, {"O": "atom 91", "neighbours_(and_how_many_O_each_metal_has)": "Ga at 1.89 Å (4 O), Zn at 1.89 Å (3 O), Zn at 2.01 Å (4 O), Zn at 2.06 Å (4 O)", "initial-state_shift_in_r²SCAN_eV": 0.57, "cross-section_in_Mb_at_every_0.5_eV_from_528_eV": {"r²SCAN, whole hole": "0.00 0.00 0.00 0.00 0.00 0.00 0.01 0.05 0.13 0.25 0.42 0.67 0.96 1.08 1.00 0.95 0.81 0.69 0.70 0.90 1.03 0.88 0.78 0.67 0.54 0.46 0.40 0.42 0.51 0.58 0.61 0.60 0.55 0.48 0.41 0.36 0.36 0.35 0.31 0.29 0.27"}, "peaks_in_eV_(and_Mb)": {"r²SCAN, whole hole": "534.4 (1.08), 537.9 (1.04), 543.0 (0.61)", "r²SCAN, half a hole": "535.2 (1.06), 538.0 (1.15), 543.0 (0.76)", "LAK, whole hole": "534.2 (1.06), 537.8 (1.01), 543.1 (0.59)"}, "edge_eV": {"r²SCAN, whole hole": 532.51, "r²SCAN, half a hole": 532.37, "LAK, whole hole": 532.38}, "mean_energy_eV": {"r²SCAN, whole hole": 538.96, "r²SCAN, half a hole": 539.32, "LAK, whole hole": 538.88}}, {"O": "atom 112", "neighbours_(and_how_many_O_each_metal_has)": "Zn at 1.96 Å (4 O), Zn at 2.03 Å (4 O), Zn at 2.05 Å (4 O), Zn at 2.10 Å (4 O)", "initial-state_shift_in_r²SCAN_eV": 0.01, "cross-section_in_Mb_at_every_0.5_eV_from_528_eV": {"r²SCAN, whole hole": "0.00 0.00 0.00 0.00 0.00 0.01 0.05 0.18 0.42 0.70 0.97 1.11 1.08 0.88 0.77 0.69 0.65 0.70 0.74 0.78 0.73 0.64 0.61 0.58 0.52 0.45 0.44 0.42 0.40 0.38 0.38 0.37 0.37 0.36 0.36 0.39 0.40 0.39 0.40 0.41 0.38"}, "peaks_in_eV_(and_Mb)": {"r²SCAN, whole hole": "533.7 (1.12), 537.5 (0.78)", "r²SCAN, half a hole": "533.7 (1.15), 537.3 (0.96), 547.0 (0.47)", "LAK, whole hole": "533.6 (1.10), 537.4 (0.75)"}, "edge_eV": {"r²SCAN, whole hole": 531.66, "r²SCAN, half a hole": 531.51, "LAK, whole hole": 531.6}, "mean_energy_eV": {"r²SCAN, whole hole": 538.39, "r²SCAN, half a hole": 538.58, "LAK, whole hole": 538.34}}, {"O": "atom 72", "neighbours_(and_how_many_O_each_metal_has)": "Ga at 1.85 Å (4 O), Zn at 1.91 Å (4 O), Zn at 1.93 Å (4 O)", "initial-state_shift_in_r²SCAN_eV": -0.22, "cross-section_in_Mb_at_every_0.5_eV_from_528_eV": {"r²SCAN, whole hole": "0.00 0.00 0.00 0.00 0.00 0.01 0.04 0.10 0.18 0.32 0.59 0.92 1.05 0.93 0.82 0.84 0.84 0.89 1.04 0.96 0.68 0.54 0.51 0.50 0.49 0.47 0.43 0.42 0.44 0.42 0.38 0.38 0.42 0.48 0.52 0.48 0.43 0.42 0.41 0.41 0.41"}, "peaks_in_eV_(and_Mb)": {"r²SCAN, whole hole": "533.9 (1.05), 537.1 (1.05), 545.0 (0.52)", "r²SCAN, half a hole": "534.0 (0.89), 537.1 (1.32), 544.6 (0.60)", "LAK, whole hole": "533.9 (1.05), 535.5 (0.85), 537.0 (0.98), 544.9 (0.51)"}, "edge_eV": {"r²SCAN, whole hole": 532.28, "r²SCAN, half a hole": 532.19, "LAK, whole hole": 532.21}, "mean_energy_eV": {"r²SCAN, whole hole": 538.86, "r²SCAN, half a hole": 539.16, "LAK, whole hole": 538.81}}, {"O": "atom 75", "neighbours_(and_how_many_O_each_metal_has)": "Ga at 1.83 Å (4 O), Zn at 1.95 Å (4 O), Zn at 2.04 Å (4 O), Zn at 2.10 Å (5 O)", "initial-state_shift_in_r²SCAN_eV": 0.01, "cross-section_in_Mb_at_every_0.5_eV_from_528_eV": {"r²SCAN, whole hole": "0.00 0.00 0.00 0.00 0.00 0.00 0.01 0.05 0.13 0.28 0.45 0.55 0.66 0.89 1.09 1.05 0.91 0.86 0.98 0.98 0.89 0.87 0.72 0.56 0.49 0.47 0.51 0.54 0.57 0.59 0.54 0.42 0.33 0.32 0.35 0.40 0.44 0.43 0.40 0.39 0.39"}, "peaks_in_eV_(and_Mb)": {"r²SCAN, whole hole": "535.1 (1.10), 537.2 (1.01), 542.5 (0.59), 546.1 (0.44)", "r²SCAN, half a hole": "535.4 (0.99), 537.0 (1.16), 538.3 (1.07), 542.5 (0.75), 545.7 (0.52)", "LAK, whole hole": "535.1 (1.07), 537.1 (0.98), 542.4 (0.57), 546.1 (0.43)"}, "edge_eV": {"r²SCAN, whole hole": 532.41, "r²SCAN, half a hole": 532.23, "LAK, whole hole": 532.35}, "mean_energy_eV": {"r²SCAN, whole hole": 539.03, "r²SCAN, half a hole": 539.4, "LAK, whole hole": 539.0}}], "mean_spectrum_of_those_atoms": {"cross-section_in_Mb_at_every_0.5_eV_from_528_eV": {"r²SCAN, whole hole": "0.00 0.00 0.00 0.00 0.00 0.00 0.02 0.08 0.21 0.43 0.66 0.82 0.91 0.95 0.99 0.96 0.87 0.85 0.88 0.87 0.78 0.68 0.59 0.52 0.47 0.44 0.43 0.42 0.43 0.45 0.44 0.41 0.39 0.38 0.38 0.38 0.38 0.37 0.37 0.38 0.39", "r²SCAN, half a hole": "0.00 0.00 0.00 0.00 0.00 0.02 0.06 0.13 0.25 0.42 0.59 0.72 0.81 0.91 1.01 1.00 0.98 1.02 1.09 1.07 0.98 0.88 0.79 0.70 0.63 0.58 0.54 0.54 0.55 0.55 0.54 0.50 0.47 0.46 0.46 0.45 0.43 0.43 0.44 0.44 0.43", "LAK, whole hole": "0.00 0.00 0.00 0.00 0.00 0.01 0.03 0.11 0.26 0.49 0.68 0.82 0.90 0.93 0.96 0.92 0.83 0.81 0.84 0.82 0.73 0.64 0.57 0.50 0.45 0.42 0.41 0.40 0.42 0.43 0.42 0.40 0.39 0.37 0.37 0.37 0.37 0.37 0.37 0.37 0.37"}, "peaks_in_eV_(and_Mb)": {"r²SCAN, whole hole": "535.1 (0.99), 537.1 (0.88)", "r²SCAN, half a hole": "535.2 (1.02), 537.1 (1.10)", "LAK, whole hole": "535.0 (0.96), 537.1 (0.85)"}, "edge_eV": {"r²SCAN, whole hole": 532.11, "r²SCAN, half a hole": 532.0, "LAK, whole hole": 531.97}, "mean_energy_eV": {"r²SCAN, whole hole": 538.65, "r²SCAN, half a hole": 538.93, "LAK, whole hole": 538.58}}, "run_times": ["r²SCAN ground state, with core levels and field gradients, in VASP (150 atoms): 541 s on 16 vCPUs (AMD EPYC).", "r²SCAN single point with a core hole, and its absorption at that density, in VASP, 8 runs (150 atoms): 1,119 to 2,727 s each on 16 vCPUs (AMD EPYC).", "r²SCAN single point with half a core hole, and its absorption at that density, in VASP, 8 runs (150 atoms): 1,079 to 2,364 s each on 16 vCPUs (AMD EPYC, Intel Xeon).", "LAK single point with a core hole, and its absorption at that density, in VASP, 8 runs (150 atoms): 1,046 to 2,184 s each on 16 vCPUs (AMD EPYC, Intel Xeon).", "LAK ground state, with core levels and field gradients, in VASP (150 atoms): 456 s on 16 vCPUs (AMD EPYC)."]}